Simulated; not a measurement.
{"formula": "CsAgTe2", "space_group": "C2/m", "property": "relaxed structure and formation energy", "method": {"name": "r²SCAN+rVV10", "program": "dft"}, "notes": ["A learned potential took the relaxation's first steps, and DFT finished it. No distortion of lower symmetry was looked for, except any that an order of spins or orbitals brings, so the crystal may be unstable against one.", "The values with spin–orbit coupling rest on a further run, with no atom moved. All the others leave it out.", "The hull is built from a list of measured and predicted phases of these elements, in the same method. Most of those were relaxed by a learned potential and then loosely by DFT, which in a few left the potential's cell as it was.", "In our tests the cohesive energies of 22 transition metals missed by 0.4 eV per atom on average, and a compound carries its elements' errors in proportion.", "A label such as Te1 counts that element's sites, in the structure's order.", "The formation energy is relative to bcc Cs, fcc Ag and trigonal Te.", "Our list of phases has no other structure of this formula, so none was compared.", "r²SCAN+rVV10 puts Cu's and Ag's filled d levels too high, so such a compound's gap is typically 0.6 to 1.1 eV too narrow, and can close.", "With spin–orbit coupling a gap in r²SCAN+rVV10 is usually too narrow, so it needn't be nearer the real one than the gap without."], "caution": "Some of these results are doubtful; see the notes after them.", "structure": {"cell": {"a": 10.73, "b": 7.267, "c": 7.527, "beta": 96.12}, "sites": [["Cs", "4i", 0.2197, 0, 0.6982], ["Ag", "4g", 0, 0.2998, 0], ["Te", "4i", 0.1319, 0, 0.179], ["Te", "4i", 0.3929, 0, 0.2716]], "relaxed_in": "r²SCAN+rVV10", "before_relaxation": {"source": "a calculated one from the Alexandria database", "space_group": "C2/m", "cell": {"a": 10.94, "b": 7.463, "c": 7.681, "beta": 96.92}, "sites": [["Cs", "4i", 0.2144, 0, 0.6929], ["Ag", "4g", 0, 0.3, 0], ["Te", "4i", 0.1312, 0, 0.1702], ["Te", "4i", 0.3914, 0, 0.264]]}}, "values": {"formation_energy_eV_per_atom": -0.611, "energy_above_hull_meV_per_atom": 20, "cohesive_energy_eV_per_atom": 2.85, "band_gap_eV": 0.4, "gap_is_direct": false, "least_direct_gap_eV": 0.56, "density_g_per_cm3": 5.65, "volume_Å3_per_atom": 36.47, "magnetic_order": "none", "formation_energy_with_spin_orbit_eV_per_atom": -0.607, "band_gap_with_spin_orbit_eV": 0.29, "least_direct_gap_with_spin_orbit_eV": 0.45, "dimensions_of_bonding": 3, "is_polar": false, "nearest_neighbours_Å": {"Te–Te": 2.81, "Ag–Te": 2.85, "Cs–Te": 3.84}, "neighbours": {"Cs": "9 Te at 3.84 to 4.14 Å and 4 Ag (2 at 3.86 and 2 at 4.08 Å) [1 more Te at 4.51 Å]", "Ag": "4 Te (2 at 2.85 and 2 at 2.86 Å) and 1 Ag at 2.91 Å [AgTe₄, with angles of 81, 106, 119 and 121°]", "Te1": "1 Te at 2.81 Å, 2 Ag at 2.86 Å and 5 Cs at 3.84 to 4.03 Å", "Te2": "1 Te at 2.81 Å, 2 Ag at 2.85 Å and 4 Cs (2 at 3.84, 1 at 3.88 and 1 at 4.14 Å)"}, "lowest_mixture_of_other_formulas": [{"formula": "CsAg3Te2", "space_group": "C2/m", "share_of_atoms": 0.5, "formation_energy_eV_per_atom": -0.478, "structure_is_from": "the Materials Project"}, {"formula": "Cs2Te5", "space_group": "Cmcm", "share_of_atoms": 0.292, "formation_energy_eV_per_atom": -0.686, "structure_is_from": "the Materials Project"}, {"formula": "Cs2Te3", "space_group": "Cmc2_1", "share_of_atoms": 0.208, "formation_energy_eV_per_atom": -0.924, "structure_is_from": "the Materials Project"}], "energy_above_that_mixture_meV_per_atom": 20}, "notes_on_the_results": {"notes": ["With a gap as narrow as this crystal's, r²SCAN+rVV10 can put the wrong valley lowest, as it does in Ge.", "Through its 4 Te, Ag shares edges with 2 Ag. That count leaves out Cs.", "The relaxed crystal is itself among the listed phases, one from Alexandria.", "No moments survive from a start with parallel spins.", "The band gap is indirect, from the zone-boundary point k = (1, 0, 0) to a point near k = (0.65, 0, 0.28). At their nearest, the two edges' k-points lie 0.29 Å⁻¹ apart. The least direct gap lies at a point near k = (0.85, 0, 0.11). Here k is in the reciprocal axes of the conventional cell."], "on_the_method": {"known_error": "On compounds with a large volume per atom in our tests, it missed measured formation enthalpies by 0.06 eV per atom and volumes by 1.7% on average. Its competing phases and elements may have used any of our builds. Put on one zero, their energies agreed within 0.13 meV per atom in nine of ten, but about one magnetic run in fifty ended in another state."}}, "run_times": {"relaxation_and_ground_state": ["The learned potential PET-MAD, first guess at the structure, which DFT may not use (8 atoms): 14 s on 4 vCPUs (Intel Xeon).", "r²SCAN+rVV10 single point, 3 runs (8 atoms): from 14 s (48 k-points) to 46 s (36 k-points, spin-polarised) on 4 vCPUs, summing to 82 s.", "r²SCAN+rVV10 relaxation, 2 runs (8 atoms): 18 s (72 k-points, 8 steps) and 45 s (144 k-points, 5 steps) on 4 vCPUs.", "r²SCAN+rVV10 single point with band energies, 3 runs (8 atoms, 84 k-points): from 19 s (bands at 115 k-points) to 32 s (bands at 16 k-points) on 4 vCPUs (Intel Xeon), summing to 80 s.", "r²SCAN+rVV10 single point with band energies (8 atoms, 84 k-points, bands at 22 k-points): 2 s on one H100 GPU.", "r²SCAN+rVV10+SOC single point with band energies (8 atoms, 48 k-points, bands at 13 k-points): 26 s on 4 vCPUs (Intel Xeon 6975P-C).", "r²SCAN+rVV10+SOC single point with band energies (8 atoms, 48 k-points, with a search for the band edges over many further k-points): 15 s on 16 vCPUs (AMD EPYC).", "Together these used 22 vCPU-minutes and 2 s of an H100."]}}